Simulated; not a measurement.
{"formula": "Eu2AgSi3", "space_group": "Fddd", "property": "relaxed structure and formation energy", "method": {"name": "r²SCAN", "program": "dft", "known_error": "On alloys and other crystals with few anions or none in our tests, it missed measured formation enthalpies by 0.05 eV per atom and volumes by 1.5% on average. Its competing phases and elements may have used any of our builds. Put on one zero, their energies agreed within 0.13 meV per atom in nine of ten, but about one magnetic run in fifty ended in another state."}, "notes": ["A learned potential took the relaxation's first steps, and DFT finished it. No distortion of lower symmetry was looked for, except any that an order of spins or orbitals brings, so the crystal may be unstable against one.", "The hull is built from a list of measured and predicted phases of these elements, in the same method. Most of those were relaxed by a learned potential and then loosely by DFT, which in a few left the potential's cell as it was.", "In our tests the cohesive energies of 22 transition metals missed by 0.4 eV per atom on average, and a compound carries its elements' errors in proportion.", "The states at the Fermi level are averaged over about 0.1 eV.", "A label such as Eu1 counts that element's sites, in the structure's order.", "The formation energy is relative to distorted bcc Eu (antiferromagnetic in r²SCAN), fcc Ag and diamond Si.", "r²SCAN puts Eu's filled 4f levels too high, which narrows the gap of a compound of divalent Eu or closes it, and its volume can be 5% too small.", "r²SCAN can choose the wrong magnetic order in a metal."], "values": {"formation_energy_eV_per_atom": -0.593, "energy_above_hull_meV_per_atom": 0, "cohesive_energy_eV_per_atom": 4.13, "band_gap_eV": 0.0, "states_at_fermi_level_per_eV_per_atom": 0.5, "unenhanced_sommerfeld_coefficient_mJ_per_K2_per_mol_of_atoms": 1.18, "density_g_per_cm3": 6.17, "volume_Å3_per_atom": 22.25, "magnetic_order": "ferromagnetic", "kind_of_order_is_decided_in_this_method": true, "net_moment_μB_per_formula_unit": 14.02, "dimensions_of_bonding": 3, "is_polar": false, "nearest_neighbours_Å": {"Si–Si": 2.34, "Ag–Si": 2.48, "Eu–Si": 3.16}, "neighbours": {"Eu1": "8 Si at 3.26 to 3.32 Å and 4 Ag (2 at 3.26 and 2 at 3.27 Å)", "Eu2": "10 Si at 3.16 to 3.34 Å and 2 Ag at 3.29 Å", "Ag": "3 Si (1 at 2.48 and 2 at 2.49 Å) and 6 Eu (2 at 3.26, 2 at 3.27 and 2 at 3.29 Å)", "Si1": "2 Si at 2.34 Å, 1 Ag at 2.48 Å and 6 Eu (2 at 3.20, 2 at 3.30 and 2 at 3.31 Å)", "Si2": "2 Si at 2.34 and 2.35 Å, 1 Ag at 2.49 Å and 6 Eu at 3.16 to 3.34 Å"}, "lowest_mixture_of_other_formulas": [{"formula": "Eu3Si4", "space_group": "Immm", "share_of_atoms": 0.583, "formation_energy_eV_per_atom": -0.644, "structure_is_from": "Alexandria"}, {"formula": "EuAg2Si2", "space_group": "I4/mmm", "share_of_atoms": 0.417, "formation_energy_eV_per_atom": -0.375, "structure_is_from": "the Materials Project"}], "energy_above_that_mixture_meV_per_atom": -61}, "measured": ["Measured at an unlisted temperature: a = 8.420 Å, b = 14.585 Å and c = 17.864 Å (Zeitschrift für anorganische und allgemeine Chemie, 1999; COD 1509797). The relaxed volume is 2.7% smaller. In the measured cell, the relaxed fractional coordinates put every atom within 0.03 Å of its measured place.", "Measured: volume 22.85 Å³/atom (diffraction)."], "structure": {"origin_choice": 2, "cell": {"a": 8.37, "b": 14.508, "c": 17.586}, "sites": [["Eu", "16g", 0.125, 0.125, 0.0006], ["Eu", "16g", 0.125, 0.125, 0.5017], ["Ag", "16f", 0.125, 0.2919, 0.125], ["Si", "16f", 0.125, 0.4631, 0.125], ["Si", "32h", 0.1172, 0.2941, 0.8773]], "relaxed_in": "r²SCAN", "before_relaxation": {"source": "a measured one from the Crystallography Open Database", "space_group": "Fddd", "origin_choice": 2, "cell": {"a": 8.42, "b": 14.585, "c": 17.864}, "sites": [["Eu", "16g", 0.125, 0.125, 0.0005], ["Eu", "16g", 0.125, 0.125, 0.5002], ["Ag", "16f", 0.125, 0.2919, 0.125], ["Si", "16f", 0.125, 0.4621, 0.125], ["Si", "32h", 0.1185, 0.2933, 0.8769]]}}, "notes_on_the_results": {"notes": ["Another structure of this formula, one built by analogy with a form of Ca₂AgSi₃, in space group Fmmm, is level with the crystal, and has nearly the same volume.", "The relaxed crystal is itself among the listed phases, one from the Materials Project, and the Materials Project or the COD lists a sample in its space group."]}, "run_times": {"relaxation_and_ground_state": ["r²SCAN single point (24 atoms, 3×3×3 k-mesh, spin-polarised): 36 s on 4 vCPUs (AMD EPYC).", "r²SCAN single point, 22 runs (spin-polarised): from 19 s (24 atoms, 96 k-points, light settings) to 83 s (24 atoms, 192 k-points) on 16 vCPUs (AMD EPYC), summing to 17 min.", "r²SCAN relaxation, 3 runs (24 atoms, spin-polarised): from 57 s (96 k-points, 5 steps) to 2.1 min (192 k-points, 4 steps) on 16 vCPUs (AMD EPYC), summing to 4.6 min.", "r²SCAN single point with band energies (24 atoms, 192 k-points, bands at 95 k-points, spin-polarised): 2.0 min on 16 vCPUs (AMD EPYC).", "Together these used 6.2 vCPU-hours."]}}